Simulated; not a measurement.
{"formula": "Sb4O2S3", "space_group": "P-1", "property": "effective masses", "method": {"name": "r²SCAN+rVV10 without spin–orbit coupling or phonons, as the bare bands' conductivity masses, averaged over each edge's carriers at 300 K", "program": "The DFT code and BoltzTraP2 26.3.1", "known_error": "In our tests against HSE06 with spin–orbit coupling, r²SCAN's mean masses were 8% off for the electrons of 12 semiconductors and 13% off for the holes of nine, which were mostly too light."}, "notes": ["A carrier's mass is the harmonic mean over directions.", "The distance to the next band is the least at one k-point, among the states within 0.1 eV of the edge.", "Coordinates of k are in the reciprocal axes of the conventional cell.", "The remaining notes are on the crystal's structure and ground state.", "Without spin–orbit coupling, a narrow gap in r²SCAN+rVV10 of a compound of Sb, Te, Hg or Tl can be too wide as well as too narrow."], "values": {"electron_mass_mₑ": 0.7, "electron_masses_by_direction_mₑ": {"at 26° from the normal to the ac plane": 0.34, "at 4° from the normal to the bc plane": 1.1, "at 5° from [011]": 2.1}, "electron_mass_within_layers_mₑ": 0.67, "electron_density_of_states_mass_mₑ": 0.9, "effective_density_of_conduction_states_at_300_K_per_cm3": 2.1e+19, "conduction_bottom_at": "zone-boundary point k = (0, 0.5, 0.5)", "distance_to_the_next_conduction_band_eV": 0.77, "hole_mass_mₑ": 1.0, "hole_masses_by_direction_mₑ": {"at 27° from [110]": 0.62, "at 15° from [1−1−1]": 1.5, "at 26° from a": 1.7}, "hole_mass_within_layers_mₑ": 0.98, "hole_density_of_states_mass_mₑ": 1.1, "effective_density_of_valence_states_at_300_K_per_cm3": 2.9e+19, "valence_top_at": "zone-boundary point k = (0, 0.5, 0.5)", "distance_to_the_next_valence_band_eV": 0.89}, "structure": {"cell": {"a": 5.705, "b": 6.989, "c": 11.256, "alpha": 79.12, "beta": 77.74, "gamma": 84.71}, "sites": [["Sb", "2i", 0.1601, 0.4184, 0.1872], ["Sb", "2i", 0.1355, 0.1336, 0.6181], ["Sb", "2i", 0.2838, 0.6651, 0.5367], ["Sb", "2i", 0.3114, 0.2393, 0.9628], ["O", "2i", 0.1081, 0.6478, 0.4056], ["O", "2i", 0.3772, 0.3624, 0.5642], ["S", "2i", 0.0868, 0.7647, 0.0932], ["S", "2i", 0.2748, 0.0618, 0.4038], ["S", "2i", 0.4075, 0.5513, 0.824]], "relaxed_in": "r²SCAN+rVV10", "starting_structure": "a calculated one from the Alexandria database"}, "ground_state": {"method": "r²SCAN+rVV10", "program": "dft", "energy_above_hull_meV_per_atom": 100, "magnetic_order": "none"}, "run_times": {"this_property": ["r²SCAN+rVV10 single point with band energies, 5 runs (18 atoms, 72 k-points): from 15 s (bands at 74 k-points) to 33 s (bands at 320 k-points) on 16 vCPUs (AMD EPYC), summing to 2.2 min.", "BoltzTraP2, band interpolation and Boltzmann transport (18 atoms, 4 bands, 597 irreducible k-points): 5 s on 4 vCPUs (AMD EPYC).", "Together these used 36 vCPU-minutes."]}}